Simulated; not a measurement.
{"formula": "W2Ru5SiB2", "space_group": "P4/mbm", "property": "Bader charges", "method": {"name": "r²SCAN, with Bader's analysis of the density", "program": "our DFT code", "known_error": "In our tests on over 100 crystals, our DFT code's and VASP's mean charges of an element differed by 0.01 e in the median, and by about 0.3 e at most, in perchlorates, where our DFT code's match a calculation with all the electrons."}, "notes": ["Sites are numbered by element in the order of the structure's list, and are given only where an element's atoms differ by 0.05 e or more.", "A Bader charge is not an oxidation state: in a salt it's usually smaller, and in an alloy it also counts how the atoms share the space.", "Our own script averages the atoms' charges, and gives any maximum of the density on a bond between two like atoms of a non-metal or metalloid to those atoms.", "Electrons between the atoms, as in an electride, count as an atom's unless the density has a maximum there.", "The values leave out spin–orbit coupling."], "values": {"mean_charges_e": {"W": 0.95, "Ru": -0.45, "Si": 0.75, "B": -0.21}, "charges_of_unlike_sites_e": {"Ru1": -0.34, "Ru2": -0.47}, "mean_basin_volumes_Å3": {"W": 13.7, "Ru": 14.2, "Si": 9.5, "B": 6.7}}, "structure": {"cell": {"a": 9.207, "c": 2.861}, "sites": [["W", "4g", 0.1789, 0.6789, 0], ["Ru", "2c", 0, 0.5, 0.5], ["Ru", "8j", 0.0637, 0.2099, 0.5], ["Si", "2a", 0, 0, 0], ["B", "4g", 0.374, 0.874, 0]], "relaxed_in": "r²SCAN", "starting_structure": "a calculated one from the Alexandria database"}, "ground_state": {"method": "r²SCAN", "program": "our DFT code", "energy_above_hull_meV_per_atom": 0, "magnetic_order": "none"}, "run_times": {"this_property": ["Our DFT code, r²SCAN single point with Bader charges (20 atoms, 352 k-points): 22 s on 16 vCPUs (AMD EPYC)."]}}